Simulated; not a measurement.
{"what": "The passage of one Ca atom through monolayer 1H-MoS₂ with one Mo vacancy.", "series": ["Metals through monolayer 1H-MoS₂ with one Mo vacancy (the metal changes)", "Ca through openings in monolayer 1H-MoS₂ (the opening changes)", "Ca through sheets with one metal vacancy (the sheet changes)"], "method": "Plane-wave PAW DFT in our DFT code, with a smooth cutoff about 450 eV, Gaussian smearing of 0.01 eV, a dipole correction and a search for lower electronic states at each minimum and top. Structures, and every value that names no other method, are from r²SCAN+rVV10 on Γ alone, at its own lattice constant. The values of HSE06+rVV10, rev-vdW-DF2, RPBE are single points at those structures, and not their own minima or saddles. HSE06's rVV10 has our DFT code's own fitted damping. RPBE has no dispersion. Each value under energies includes the change that r²SCAN+rVV10 gave on a Γ-centred 3×3 k-mesh. The periodic cell is neutral, with one guest, and the sheet free-standing, with no substrate, metal film or field. Energies are static, with no zero-point or thermal terms, and with collinear spin and no spin–orbit coupling.", "search": "The learned potential PET-MAD-S 1.6 proposed the structures: it dropped the atom on up to ten spots of each face (or of one, where they're alike) and put it at 16 random places in the sheet, all within 2.4 Å of the defect's middle, and relaxed 3 ways through, of which 1 had its minima relaxed in DFT. The minima and tops given here were then relaxed in r²SCAN+rVV10, with every atom free and the cell fixed, the tops by a climbing elastic band. The atom was also dropped into the widest channel in r²SCAN+rVV10 itself. The path is the lowest over all those hops, which may be joined through copies by symmetry. Hops that looked far lower than the highest weren't climbed. No path was tried on which the atom stays behind in place of one of the sheet's, so a lower route may exist.", "lab_check": "The barriers are unchecked, as we found no measured one for a metal's passage through a known opening. Against related measurements, mostly on supported sheets or bulk crystals, r²SCAN+rVV10 missed two of our marks. Taking a top under the free atom's energy plus 0.3 eV as passable, it gave 4 of 5 reported outcomes (3 of them inferred with DFT's help), but not the only one that was blocked, Au at bilayer silica. For K on graphene it gave a binding 46% (0.46 eV) stronger, and a height just over 7% lower, than those on graphite, against marks of 25% and 7%. It met our marks on 6 bond lengths in graphene's holes (1.2% off on average; 4 are EXAFS fits of N-doped carbon powders) and on adatoms' sites and magnetism (5 of 6 right, but not Co's site).", "known_errors": "The search can miss a lower path or minimum. A second one, with other random starts and twice the effort, moved 5 of 58 random cases' barriers by over 0.1 eV: one down by 0.4 eV (53%), and four up by 8 to 14%. Another learned potential led DFT to a barrier over 0.1 eV lower in 2 of 27 (by 4 to 5%), and to such a deeper minimum in 1 of 28 (by 7% of its binding). Cells about twice as large moved 10 barriers by 0.05 eV on average (1.5% of their mean, but 45% of the smallest), and their binding energies by up to 7%, though the cases that depend most on the k-mesh weren't among them. In 4 cases VASP, on the same structures, differed by up to 0.02 eV in the barrier (at most 8%) and up to 0.13 eV in the binding energy (29% of that one).", "definitions": "A minimum counts if the guest has pulled none of the sheet's atoms from its place and lies within 3.2 Å of the defect's axis, or else only where no other was found. A landing is the lowest such one that an atom dropped from that side relaxed into, which can lie within the sheet, or at which the proposed paths stopped at over 2.1 Å from the middle on that side, if the way from there has the same top. A barrier is the path's top over that landing, so it leaves out the energy to get away again afterwards. The binding energy is the free atom's and the empty sheet's, less that of the deepest minimum that counts, which needn't lie on the path. A height is over the sheet's middle plane, as that lies about the atom. The solid metal is fcc Ca.", "empty_sheet": {"cell": "Mo26S54", "unstrained_lattice_constant_A": 3.172, "faces_are_alike": true, "widest_straight_channel_radius_to_the_nuclei_A": 1.92, "cell_moment_muB": {"r²SCAN+rVV10": 0.0, "HSE06+rVV10": 0.0, "rev-vdW-DF2": 0.0, "RPBE": 0.0}, "highest_filled_and_lowest_empty_level_from_the_upper_vacuum_eV": {"r²SCAN+rVV10": [-5.96, -5.46], "HSE06+rVV10": [-6.27, -5.38]}, "about": "This is the lowest form that was found from starts near the plain cut. One whose atoms have hopped to other sites could be lower.", "largest_move_as_the_opening_relaxed_A": 0.09}, "free_atom_moment_muB": {"r²SCAN+rVV10": 0.0, "HSE06+rVV10": 0.0, "rev-vdW-DF2": 0.0, "RPBE": 0.0}, "outcome": "A trap lies on the path, out of which the atom has to climb about 1.8 eV in r²SCAN+rVV10, more than the barrier from above. In r²SCAN+rVV10 the cell's moment is 0 μB at the upper landing and 2 at the top, so the barrier assumes that the spin changes freely on the way. In r²SCAN+rVV10 the opening holds the atom 5.0 eV more tightly than the perfect sheet does, so getting away costs more than passing.", "energies": {"barrier_from_above_eV": {"r²SCAN+rVV10": 0.5, "HSE06+rVV10": 0.29, "rev-vdW-DF2": 0.47, "RPBE": 0.51}, "binding_energy_eV": {"r²SCAN+rVV10": 6.78, "HSE06+rVV10": 7.08, "rev-vdW-DF2": 6.04, "RPBE": 5.23}, "top_over_the_free_atom_eV": {"r²SCAN+rVV10": -5.05, "HSE06+rVV10": -5.32, "rev-vdW-DF2": -4.36, "RPBE": -3.77}, "top_over_the_deepest_minimum_eV": {"r²SCAN+rVV10": 1.73, "HSE06+rVV10": 1.76, "rev-vdW-DF2": 1.68, "RPBE": 1.47}, "deepest_minimum_over_the_solid_metal_eV": {"r²SCAN+rVV10": -4.54}, "top_over_the_solid_metal_eV": {"r²SCAN+rVV10": -2.81}, "deepest_minimum_over_an_adatom_on_the_perfect_sheet_eV": {"r²SCAN+rVV10": -5.01, "HSE06+rVV10": -5.53, "rev-vdW-DF2": -4.69, "RPBE": -4.48}, "top_over_an_adatom_on_the_perfect_sheet_eV": {"r²SCAN+rVV10": -3.29, "HSE06+rVV10": -3.77, "rev-vdW-DF2": -3.01, "RPBE": -3.02}}, "agreement": {"barrier_from_above": "The 4 functionals span 0.22 eV (44% of r²SCAN+rVV10's value), and agree on the sign.", "binding_energy": "The 4 functionals span 1.85 eV (27% of r²SCAN+rVV10's value), and agree on the sign.", "top_over_the_free_atom": "The 4 functionals span 1.55 eV (31% of r²SCAN+rVV10's value), and agree on the sign."}, "landing_from_above": {"height_A": 3.03, "nearest_neighbours_A": {"S": [2.56, 2.56, 2.56]}, "guest_hirshfeld_moment_muB": 0.0, "guest_bader_charge_e": 1.51, "largest_move_of_a_sheet_atom_A": 0.31, "cell_moment_muB": {"r²SCAN+rVV10": 0.0, "HSE06+rVV10": 0.0, "rev-vdW-DF2": 0.0, "RPBE": 0.0}, "highest_filled_and_lowest_empty_level_from_the_upper_vacuum_eV": {"r²SCAN+rVV10": [-4.8, -4.42], "HSE06+rVV10": [-5.09, -4.25]}}, "deepest_minimum": {"height_A": 0.0, "nearest_neighbours_A": {"S": [2.64, 2.64, 2.64, 2.64, 2.64, 2.64], "Mo": [3.29, 3.29, 3.29, 3.29, 3.29, 3.29]}, "guest_hirshfeld_moment_muB": 0.09, "guest_bader_charge_e": 1.35, "largest_move_of_a_sheet_atom_A": 0.18, "cell_moment_muB": {"r²SCAN+rVV10": 2.0, "HSE06+rVV10": 2.0, "rev-vdW-DF2": 2.0, "RPBE": 2.0}, "highest_filled_and_lowest_empty_level_from_the_upper_vacuum_eV": {"r²SCAN+rVV10": [-6.0, -5.6], "HSE06+rVV10": [-6.25, -5.53]}}, "top_of_the_path": {"height_A": 1.98, "nearest_neighbours_A": {"S": [2.49, 2.49, 2.49]}, "guest_hirshfeld_moment_muB": 0.02, "guest_bader_charge_e": 1.49, "largest_move_of_a_sheet_atom_A": 0.65, "cell_moment_muB": {"r²SCAN+rVV10": 2.0, "HSE06+rVV10": 0.0, "rev-vdW-DF2": 2.0, "RPBE": 2.0}, "highest_filled_and_lowest_empty_level_from_the_upper_vacuum_eV": {"r²SCAN+rVV10": [-5.33, -4.96], "HSE06+rVV10": [-5.6, -4.84]}, "energy_of_bending_the_sheet_alone_eV": 1.54}, "path": {"about": "From above to below, in r²SCAN+rVV10, without the finer mesh. Energies count from the landing from above, and the images' include the smearing's entropy.", "steps": [{"minimum_eV": 0.0, "height_A": 3.03, "nearest_neighbours_A": {"S": [2.56, 2.56, 2.56]}}, {"hop": "climbed", "top_eV": 0.51, "images_height_A": [3.03, 1.98, 1.24, 0.56, 0.25, 0.0], "images_eV": [0.0, 0.51, -0.08, -0.93, -1.18, -1.25], "images_cell_moment_muB": [0.0, 2.0, 2.0, 2.0, 2.0, 2.0]}, {"minimum_eV": -1.25, "height_A": 0.0, "nearest_neighbours_A": {"S": [2.64, 2.64, 2.64, 2.64, 2.64, 2.64], "Mo": [3.29, 3.29, 3.29, 3.29, 3.29, 3.29]}}, {"hop": "a copy of another by symmetry", "top_eV": 0.51, "images_height_A": [-0.0, -0.25, -0.56, -1.24, -1.98, -3.03], "images_eV": [-1.25, -1.18, -0.93, -0.08, 0.51, 0.0], "images_cell_moment_muB": [2.0, 2.0, 2.0, 2.0, 2.0, 0.0]}, {"minimum_eV": 0.0, "height_A": -3.03, "nearest_neighbours_A": {"S": [2.56, 2.56, 2.56]}}], "crosses_this_far_from_the_axis_A": 0.0}, "structures": {"about": "Cartesian positions in Å, from r²SCAN+rVV10, of the guest and of 24 of the sheet's atoms about its way.", "cell": [[14.276, 8.242, 0.0], [-14.276, 8.242, 0.0], [0.0, 0.0, 17.0]], "empty": ["Mo 3.17 -0.05 0.00", "S -3.13 1.81 1.54", "S -3.13 1.81 -1.54", "S 1.66 -0.96 1.57", "S 1.66 -0.96 -1.57", "Mo -1.54 2.77 0.00", "S 0.00 1.92 1.57", "S 0.00 1.92 -1.57", "Mo 1.54 2.77 0.00", "S 3.13 1.81 1.55", "S 3.13 1.81 -1.55", "S 1.59 4.61 1.55", "S 1.59 4.61 -1.55", "Mo -1.63 -2.72 0.00", "S 0.00 -3.61 1.55", "S 0.00 -3.61 -1.55", "Mo 1.63 -2.72 0.00", "S -3.20 -3.68 1.55", "S -3.20 -3.68 -1.55", "S -4.79 -0.93 1.55", "S -4.79 -0.93 -1.55", "Mo -3.17 -0.05 0.00", "S -1.66 -0.96 1.57", "S -1.66 -0.96 -1.57"], "landing_from_above": ["Ca 0.04 0.02 3.13", "Mo 3.23 -0.09 0.00", "S -3.18 1.85 1.59", "S -3.13 1.80 -1.51", "S 1.84 -1.07 1.68", "S 1.64 -0.94 -1.43", "Mo -1.60 2.82 0.04", "S 0.00 2.13 1.68", "S 0.00 1.89 -1.44", "Mo 1.54 2.84 0.00", "S 3.12 1.80 1.52", "S 3.10 1.79 -1.54", "S 1.60 4.68 1.54", "S 1.58 4.63 -1.58", "Mo -1.63 -2.76 0.08", "S 0.01 -3.68 1.59", "S -0.01 -3.61 -1.51", "Mo 1.64 -2.80 0.05", "S -3.24 -3.73 1.57", "S -3.17 -3.65 -1.53", "S -4.85 -0.94 1.57", "S -4.75 -0.92 -1.53", "Mo -3.21 -0.03 0.08", "S -1.84 -1.06 1.78", "S -1.52 -0.88 -1.30"], "deepest_minimum": ["Ca 0.00 0.00 0.00", "Mo 3.29 -0.08 0.00", "S -3.14 1.81 1.53", "S -3.14 1.81 -1.53", "S 1.82 -1.05 1.60", "S 1.82 -1.05 -1.60", "Mo -1.58 2.89 0.00", "S 0.00 2.10 1.60", "S 0.00 2.10 -1.60", "Mo 1.58 2.89 0.00", "S 3.14 1.81 1.53", "S 3.14 1.81 -1.53", "S 1.60 4.69 1.57", "S 1.60 4.69 -1.57", "Mo -1.71 -2.81 0.00", "S 0.00 -3.62 1.53", "S 0.00 -3.62 -1.53", "Mo 1.71 -2.81 0.00", "S -3.26 -3.73 1.57", "S -3.26 -3.73 -1.57", "S -4.86 -0.96 1.57", "S -4.86 -0.96 -1.57", "Mo -3.29 -0.08 0.00", "S -1.82 -1.05 1.60", "S -1.82 -1.05 -1.60"], "top_of_the_path": ["Ca 0.00 0.00 2.22", "Mo 3.28 -0.07 0.12", "S -3.19 1.84 1.62", "S -3.08 1.78 -1.45", "S 2.14 -1.24 1.90", "S 1.58 -0.91 -1.21", "Mo -1.58 2.88 0.12", "S 0.00 2.47 1.90", "S 0.00 1.82 -1.21", "Mo 1.58 2.88 0.12", "S 3.19 1.84 1.62", "S 3.08 1.78 -1.45", "S 1.64 4.78 1.56", "S 1.58 4.58 -1.55", "Mo -1.70 -2.81 0.13", "S 0.00 -3.69 1.62", "S 0.00 -3.56 -1.45", "Mo 1.70 -2.81 0.12", "S -3.32 -3.81 1.56", "S -3.18 -3.66 -1.55", "S -4.96 -0.97 1.56", "S -4.76 -0.92 -1.55", "Mo -3.28 -0.07 0.13", "S -2.14 -1.24 1.90", "S -1.58 -0.91 -1.21"]}, "run_times": ["relaxation with r²SCAN+rVV10 in our DFT code (3 atoms): 6 s on 8 vCPUs (AMD EPYC).", "starting structures, relaxed by the learned potential PET-MAD-S 1.6 (80 atoms): 63 s on 4 vCPUs (AMD EPYC).", "r²SCAN+rVV10 relaxations in our DFT code, with searches for lower electronic states, 26 runs (80 to 81 atoms): 99 to 829 s each on 16 vCPUs (AMD EPYC, Intel Xeon).", "a search for resting places and paths, by the learned potential PET-MAD-S 1.6 (81 atoms): 312 s on 8 vCPUs (Intel Xeon).", "r²SCAN+rVV10 climbing elastic band in our DFT code, with a search for lower electronic states at its top (81 atoms): 1,986 s on 16 vCPUs (Intel Xeon).", "single points in our DFT code, with searches for lower electronic states, by r²SCAN+rVV10, rev-vdW-DF2, RPBE, 5 runs (1 to 81 atoms): 50 to 1,328 s each on 16 vCPUs (AMD EPYC, Intel Xeon).", "HSE06+rVV10 single point in our DFT code, started from r²SCAN+rVV10's, with searches for lower electronic states, 4 runs (80 to 81 atoms): 41 to 132 s each on one H200.", "single points in our DFT code, with searches for lower electronic states, by r²SCAN+rVV10 (80 atoms): 112 s on 16 vCPUs (AMD EPYC).", "HSE06+rVV10 single point in our DFT code, started from r²SCAN+rVV10's, with searches for lower electronic states (1 atoms): 21 s on one H100.", "r²SCAN+rVV10 relaxation of the solid metal in our DFT code (1 atoms): 23 s on 8 vCPUs (AMD EPYC)."]}